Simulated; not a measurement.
{"formula": "K2BaPuF8", "space_group": "I-4m2", "property": "magnetic ground state among collinear orders", "method": {"name": "r²SCAN", "program": "dft", "known_error": "On compounds of Ce, Yb and the actinides in our tests, it told rightly whether a magnet has a net moment or is an antiferromagnet in 29 of 41, and gave moments to 30 of 43 that have no magnetic order."}, "notes": ["The moments are spins alone, and a site's is that within a sphere whose radius is about 0.4 of its atom's shortest bond.", "The values with spin–orbit coupling rest on a further run, with no atom moved and the spins started along c. All the others leave it out. A small change in an actinide's spin doesn't show that the coupling matters little.", "A partly filled 5f shell has several states in r²SCAN, and a calculation can end in one that is up to 0.1 eV per atom above the lowest, with another gap and another ranking of the magnetic orders.", "The moments on plutonium are the spins alone, without the orbital moment, which opposes the spin and is usually as large or larger. The real moments on plutonium, and their order, may be quite different, or they may vanish.", "r²SCAN puts the filled 5f levels of plutonium too high and the empty ones too low, so the real gap may be much wider than r²SCAN's, as it was by 1.5 to 2 eV in our tests of three dioxides.", "With spin–orbit coupling a gap in r²SCAN is usually too narrow, so it needn't be nearer the real one than the gap without."], "caution": "Some of these results are doubtful; see the notes after them.", "values": {"magnetic_order": "ferromagnetic", "kind_of_order_is_decided_in_this_method": false, "net_moment_μB_per_formula_unit": 4.0, "magnetisation_T": 0.22, "site_moments_μB": {"Pu": 3.61}, "with_spin_orbit": {"sizes_of_spin_moments_μB": {"Pu": 3.46}, "net_spin_moment_μB_per_formula_unit": 3.85}, "without_it_on_the_same_k_points": {"sizes_of_spin_moments_μB": {"Pu": 3.61}, "net_spin_moment_μB_per_formula_unit": 4.0}, "list_of_orders": [{"order": "spins opposed in none of the Pu–Pu pairs at 5.96 Å and all at 7.24 Å", "energy_meV_per_magnetic_atom": -0.2}, {"order": "spins opposed in all of the Pu–Pu pairs at 5.96 Å and half at 7.24 Å", "energy_meV_per_magnetic_atom": -0.1}, {"order": "parallel spins", "energy_meV_per_magnetic_atom": 0}, {"order": "spins opposed in half of the Pu–Pu pairs at 5.96 Å and half at 7.24 Å", "energy_meV_per_magnetic_atom": 0.1}]}, "structure": {"cell": {"a": 5.964, "c": 11.778}, "sites": [["K", "2a", 0, 0, 0], ["K", "2c", 0, 0.5, 0.25], ["Ba", "2b", 0, 0, 0.5], ["Pu", "2d", 0, 0.5, 0.75], ["F", "16j", 0.217, 0.2792, 0.6367]], "relaxed_in": "r²SCAN", "starting_structure": "a calculated one from the Alexandria database"}, "ground_state": {"method": "r²SCAN", "program": "dft", "energy_above_hull_meV_per_atom": 6}, "notes_on_the_results": {"notes": ["By their coarse meshes of k-points, the list's energies can be several meV off.", "The lowest orders that were compared lie within 1 meV per magnetic atom of each other, so in this method the crystal would order only below about 10 K, if at all, unless other pairs of spins couple more strongly.", "The magnetic order is undecided, since the lowest states are too close to rank with confidence. One of them has opposed spins and no net moment, and the values are for another.", "This is the lowest state found from four collinear starts. The list's distances and energies, per Pu, are from rougher runs with fewer k-points, on the structure relaxed from parallel spins. With the full k-points, and relaxed only where that promised a gain, the best other state lies within 0.1 meV per Pu of it.", "A run with spin–orbit coupling can settle in several states, so it was started both afresh and from the saved density of a run without the coupling. The start from the density gives the values with the coupling, since it ended 196 meV per Pu atom below the fresh start, which had a gap of 0.63 eV. These starts can't rule out a still lower state. Each run that read the density was on the DFT code, and its time includes a repeat of the run that saved it."]}}